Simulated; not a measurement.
{"formula": "Y3Rh2Ag", "space_group": "P4/mmm", "property": "Bader charges", "method": {"name": "r²SCAN, with Bader's analysis of the density", "program": "our DFT code", "known_error": "In our tests on over 100 crystals, our DFT code's and VASP's mean charges of an element differed by 0.01 e in the median, and by about 0.3 e at most, in perchlorates, where our DFT code's match a calculation with all the electrons."}, "notes": ["A Bader charge is not an oxidation state: in a salt it's usually smaller, and in an alloy it also counts how the atoms share the space.", "Our own script averages the atoms' charges, and gives any maximum of the density on a bond between two like atoms of a non-metal or metalloid to those atoms.", "Electrons between the atoms, as in an electride, count as an atom's unless the density has a maximum there."], "values": {"mean_charges_e": {"Y": 1.6, "Rh": -1.77, "Ag": -1.26}, "mean_basin_volumes_Å3": {"Y": 15.4, "Rh": 26.6, "Ag": 28.0}}, "structure": {"cell": {"a": 3.438, "c": 10.781}, "sites": [["Y", "1a", 0, 0, 0], ["Y", "2g", 0, 0, 0.315], ["Rh", "2h", 0.5, 0.5, 0.1612], ["Ag", "1d", 0.5, 0.5, 0.5]], "relaxed_in": "r²SCAN", "starting_structure": "a calculated one from the Open Quantum Materials Database"}, "ground_state": {"method": "r²SCAN", "program": "our DFT code", "energy_above_hull_meV_per_atom": 0, "magnetic_order": "none"}, "run_times": {"this_property": ["Our DFT code, r²SCAN single point with Bader charges (6 atoms, 726 k-points): 13 s on 4 vCPUs (AMD EPYC)."]}}